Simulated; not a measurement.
{"formula": "AlPO4", "space_group": "P3_121", "property": "band gap under pressure", "method": {"name": "r²SCAN, from cells of slightly less and more volume with the shape and atoms relaxed, at 0 K", "program": "dft", "known_error": "In our tests of r²SCAN on nine mostly stiff crystals without moments, the gap's dE/d ln V was on average 1.0 eV from the measured one and its dE/dP 7 meV per GPa, though a soft crystal's error per GPa can be many times that."}, "notes": ["The remaining notes are on the crystal's structure and ground state.", "The gap in r²SCAN is typically 20 to 30% too narrow, by our tests."], "structure": {"cell": {"a": 4.952, "c": 10.972}, "sites": [["Al", "3a", 0.4658, 0, "1/3"], ["P", "3b", 0.4659, 0, "5/6"], ["O", "6c", 0.1229, 0.7069, 0.2694], ["O", "6c", 0.1557, 0.7413, 0.7833]], "relaxed_in": "r²SCAN", "starting_structure": "a measured one from the Crystallography Open Database"}, "values": {"gap_slope_with_pressure_meV_per_GPa": 102, "gap_slope_with_log_volume_eV": -3.34, "least_direct_gap_slope_with_log_volume_eV": -3.03, "hydrostatic_bulk_modulus_GPa": 32.8}, "measured": ["Measured: bulk modulus 36 GPa (berlinite, single crystal, isothermal, K' assumed 4, diamond anvil cell XRD).", "Measured: bulk modulus 36 GPa (berlinite, single crystal, isothermal, pressure derivative assumed 4, static compression).", "Measured: bulk modulus 29.3 GPa (berlinite, single crystal, 298 K, adiabatic)."], "ground_state": {"method": "r²SCAN", "program": "dft", "energy_above_hull_meV_per_atom": 0, "band_gap_eV": 6.53, "magnetic_order": "none"}, "notes_on_the_results": {"notes": ["With 2% less and more volume (steps of 0.02 in ln V), and the shape and atoms relaxed, the pressure changes by +0.69 and −0.62 GPa, which is a bulk modulus of 32.8 GPa. Each 1% of volume changes a by 0.37% and c by 0.25%.", "The r²SCAN gap changes by +68 meV when squeezed and by −66 meV when stretched, so dE/d ln V is −3.34 eV and dE/dP is 101.8 meV per GPa.", "The least direct gap changes by +64 meV when squeezed and by −58 meV when stretched, so its dE/d ln V is −3.03 eV and its dE/dP is 92.4 meV per GPa."]}, "run_times": {"this_property": ["r²SCAN relaxation in a fixed cell, 5 runs (18 atoms, 243 k-points): from 8 s (3 steps) to 26 s (4 steps) on 16 vCPUs, summing to 77 s.", "r²SCAN single point with band energies, 3 runs (18 atoms): from 9 s (50 k-points, bands at 15 k-points) to 17 s (75 k-points, bands at 33 k-points) on 4 vCPUs (AMD EPYC), summing to 41 s.", "Together these used 23 vCPU-minutes."]}}